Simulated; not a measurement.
{"formula": "Ba2RuRhSi2", "space_group": "P-4m2", "property": "optical response and colour of a metal", "method": {"name": "r²SCAN+rVV10", "program": "dft", "known_error": "In our tests on 21 metals, its reflectance near 633 nm missed the measured one by 4 percentage points in the median, but by 19 to 28 in copper, TiN and AuAl₂, and in an earlier test by 38 in VN."}, "notes": ["The spectrum is that of independent particles, without local fields or spin–orbit coupling. The free electrons' damping isn't calculated, but taken as 0.1 eV. The transitions between bands are smeared by 0.1 eV, and their lifetimes, which would smooth peaks and dips, are left out.", "A reflectance is a flat surface's at normal incidence, and the colour is that of its mirror reflection in daylight. They and ε are means over polarisations. The film is free-standing and has that mean ε, and the sunlight is AM1.5G. The sphere is far smaller than the wavelength, and a value for a range is a mean over photon energy. The dip is the lowest clear local minimum from 390 to 750 nm, and its place is only rough.", "These are the figures of the magnetic order that is given, and can change much with that order. The plasma energy and colour can be far off if the moments are false. Local fields would change ε most for light polarised perpendicular to its layers.", "The lowest plasmon is taken as the first energy at which ε₁ rises through zero with an ε₂ under 2, or under 5 if that zero is sharp. The strongest peak of energy loss can lie far higher. Over 8 eV ε₁ often grazes zero, so the plasmon can be many eV wide, and another zero could have counted. Its energy hasn't been tested against measurement.", "The remaining notes are on the crystal's structure and ground state.", "r²SCAN+rVV10 can give a metal moments that are too large, or that the real one lacks, and can choose the wrong order."], "values": {"unscreened_plasma_energy_of_free_electrons_eV": 2.46, "least_unscreened_plasma_energy_over_polarisations_eV": 2.29, "polarisation_of_plasmon_and_onset": "none, as they are those of the mean ε", "lowest_plasmon_eV": 10.55, "interband_onset_eV": null, "reflectance_percent": {"450 nm": 42, "550 nm": 30, "633 nm": 34, "650 nm": 38}, "permittivity_at_633_nm": {"ε1": 1.0, "ε2": 7.5}, "dip_in_reflectance": {"wavelength_nm": 580, "reflectance_percent": 28}, "interband_ε2": {"0.5 eV": 12, "0.75 eV": 19, "1 eV": 19, "1.25 eV": 19, "1.5 eV": 15, "2 eV": 7.1, "3 eV": 8.5, "5 eV": 4.5}, "colour_CIELAB": {"L*": 62, "a*": 6, "b*": -12, "C*": 13}, "sunlight_absorbed_by_an_opaque_piece_percent": 57, "daylight_through_a_10_nm_film_percent": 48, "width_of_hyperbolic_range_eV": 0.0, "absorption_of_a_small_sphere_in_water_um2_per_um3": {"400 to 700 nm": 20, "700 to 1350 nm": 8.6}, "mean_interband_ε2_from_800_to_2500_nm": 17}, "structure": {"cell": {"a": 4.195, "c": 9.493}, "sites": [["Ba", "2g", 0, 0.5, 0.2907], ["Ru", "1a", 0, 0, 0], ["Rh", "1b", 0.5, 0.5, 0], ["Si", "2g", 0, 0.5, 0.8842]], "relaxed_in": "r²SCAN+rVV10", "starting_structure": "a calculated one from the Open Quantum Materials Database"}, "ground_state": {"method": "r²SCAN+rVV10", "program": "dft", "energy_above_hull_meV_per_atom": 0, "magnetic_order": "ferromagnetic", "kind_of_order_is_decided_in_this_method": false}, "notes_on_the_results": {"notes": ["The free electrons' plasma energy is 2.46 eV (2.5 across c and 2.3 along c). The mean ε₁ first rises through zero at 0.53 eV, but with an ε₂ of 15 that is too damped to count as a plasmon. The lowest zero that is sharp, or has little loss, is the plasmon at 10.55 eV.", "Up to 8 eV, the mean ε₂ of the transitions between bands has local peaks of 19 at 1.2 eV and 13 at 2.7 eV. It is already over 1 at 0.3 eV, the lowest energy that is looked at, so no onset is given. A clear window, in which it stays under 1 just above the plasmon, is looked for only where the plasmon lies under 5 eV.", "At 633 nm, by axis, ε is 1.6 + 9.6i across c and −0.04 + 3.4i along c. Depending on the polarisation, it reflects 39% across c and 26% along c, a contrast of 13 points.", "Between 0.5 and 5 eV, a small sphere of it in water absorbs with its most prominent peak at 1.87 eV, where its cross-section for each volume is 24 μm² per μm³ and ε is −1.5 + 4.1i for the polarisation that absorbs most. By 5 eV that cross-section has risen further, to 63. The sphere's plasmon needs ε₁ near −3.5 and a small ε₂.", "From 2.73 eV to 3.86 eV, ε₁ is negative for one polarisation and positive for another, and that is the widest of several such stretches. But to count as hyperbolic it has to be larger in size than ε₂ in both, and no such range is 0.05 eV wide. Within that stretch it comes nearest at 2.80 eV, where ε is −1.5 + 12i across c and 3.5 + 6.8i along c."]}, "run_times": {"this_property": ["r²SCAN+rVV10 single point with independent-particle optics (6 atoms, 576 k-points, 98 bands, k·p interpolation between the k-points, spin-polarised): 2.6 min on 4 vCPUs (AMD EPYC)."]}}